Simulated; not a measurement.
{"step": "Mo(CH2CHCHCH2)3* → Mo(CH2CHCHCH2)2(CH2CHCCH2)* + H*", "covered_by": "H*, 20 in the cell, or 11.4 a nm²", "face": "Mo(110)", "about": "Part of a network of reactions for the thermal atomic layer deposition of Mo on itself. The slab was cut from the crystal at rev-vdW-DF2's lattice (a = 3.149 Å), and is 6.7 Å thick, with its lowest 50% of atoms held. In rev-vdW-DF2's tests of this slab with Cl, CO and an adatom, a finer k-mesh than the energies' moved an energy of adsorption by up to 0.03 eV (1.5%), a wider cell (where the site was the same) by 0.02 eV (0.8%), and more held layers by 0.02 eV (0.9%), where the percentages are of those energies' mean size. ", "method": "Plane-wave PAW DFT in our DFT code. rev-vdW-DF2 made the structures and vibrations, from starts that learned potentials proposed, and r²SCAN+rVV10, optB88-vdW and RPBE are single points on those structures. optB88-vdW is close kin to rev-vdW-DF2, so their agreement shows little. RPBE has no dispersion, so it binds large fragments too weakly, to the slab and to each other. A star marks what is adsorbed. Energies are electronic, with no zero-point energy unless they say so. PET-MAD ran with D3 dispersion. The slab is Mo100, with its lowest 50 atoms held, in a cell of 1.75 nm² by 25 Å, with a dipole correction. Its k-mesh is 2×2 shifted for structures and 3×3 for energies, which are extrapolated from a Gaussian smearing of 0.2 eV. Each energy had a search for lower electronic states. rev-vdW-DF2's also tested for a magnet, and the other methods have spin only where it found one. In a bond or a structure the slab's atoms are marked (s) and the layer's (l), and z is from the slab's highest atom under the layer alone. Atoms count as bonded within 1.22 times the sum of their covalent radii plus 0.1 Å, and hollows of different stacking aren't told apart. Wavenumbers are with the slab held still, so by the reduced mass the stretch of a bond to one of its atoms is too low, by up to about half where that atom is much the lighter. The layer is held still too, so the stretch of a heavy atom's bond to one of its light atoms can be several times too low. The layer's copies are spectators, and whatever the equation names is added to them. Every structure has that same count, which stay whole on the slab but are arranged anew, and its energy is taken against the layer alone, as its own search arranged it, which needn't be the lowest way. What is added can squeeze the spectators into the rest of a small cell, which can cost more than on a wide face at this coverage. Only a metal atom that is added, bare or in a complex, may bond to spectators, and not if one of its ligands is their like. Any other bond to one counts as another species, and so as another step. Whether such a layer would form, or last at a process's temperature, isn't tested here. Each reactant and product is at its lowest found, in a cell of its own with the whole layer. But Mo(CH2CHCHCH2)3* was sought by landing the free molecule, so a lower form may lie behind a barrier. A path may pass through such a form, and the values still count from the given one.", "the_layer_alone_in_rev-vdW-DF2": {"copies_by_their_bonds": {"H to 3 Mo": 20}}, "search": "The learned potential PET-MAD began 18 scans and 40 guesses with the bonds half made, tried tops in 112 further arrangements of the spectators, and refined the lowest. A further search put DFT's top on the clean face among the spectators. Another search began from a low pose of Mo(CH2CHCHCH2)3* that DFT had relaxed. DFT tried only the lowest few paths, and a lower one may exist. Moves between sites, of the spectators too, are taken to be faster than the step.", "known_errors": ["Against 15 barriers of small molecules on Ru, Rh, Ir and NiAl, derived from measurements (three are those of functionals that match molecular beams, one of them RPBE), the mean absolute error was 0.41 eV (46% of the mean size) in rev-vdW-DF2, 0.50 (55%) in r²SCAN+rVV10, 0.35 (39%) in optB88-vdW and 0.16 (18%) in RPBE. On average rev-vdW-DF2 put the 7 from the gas 0.56 eV (77%) too low, the 5 splittings on the surface 0.29 eV (31%) too low and the 3 recombinations 0.28 eV (22%) too high. In rev-vdW-DF2, 29 differences between them of over 0.2 eV (0.87 on average) were 58% off, and 86% had the right sign. So rev-vdW-DF2 missed our pass mark (0.2 eV and 25%, with differences under 50% off and 85% right in sign). RPBE met it. Trends between faces are barely tested. No measured case had a halogen, a precursor or a large ligand, or was on Mo or a silicide.", "In all 26 whole reactions that were checked against tabulated enthalpies (of metal halides, carbonyls and RuO₄), all four methods put the way from the gaseous precursor to the film too far uphill, by a mean 1.6 to 1.9 eV a molecule (47% to 57% of the mean size). Their spread doesn't show this error, and how it's shared among the steps is unknown.", "That check is of clean faces. Among spectators only two values were checked, water's binding among O on Ru and CO's barrier to burning among O on Rh (with 0.44 of a layer, against the measured 0.5), and the mean absolute error was 0.18 eV (20% of the mean size) in rev-vdW-DF2, 0.33 (37%) in r²SCAN+rVV10, 0.18 (21%) in optB88-vdW and 0.27 (30%) in RPBE. These are too few for a pass.", "A lower arrangement may exist. A fragment that is no step's reactant has seldom had such a start.", "Of 161 random states and tops on covered faces, a search twice as long from another seed found one lower by over 0.1 eV for 29 (18%), by 1.12 eV at most, and only a higher one for 25. It found one for 1 of the 2 that had none.", "In 14 random cases with no spin in the narrower cells, VASP's r²SCAN+rVV10 gave the saddles' heights over their two ends within 0.008 eV of this program's on average (1.0% of their mean size), and 0.04 eV at worst."], "outcome": "The top is a saddle that was converged on DFT's forces, with a negative curvature along its mode. DFT relaxations from its two sides gave the structures before and after it. Those could stop at 0.05 eV/Å, so either may be a shelf and no true minimum.", "top_above_the_reactants_eV": {"covered": {"rev-vdW-DF2": 0.57, "r²SCAN+rVV10": 0.61, "optB88-vdW": 0.61, "RPBE": 0.61, "range": "0.04 eV, 7% of their mean size (0.04 eV without RPBE)"}, "clean": {"rev-vdW-DF2": 0.52, "r²SCAN+rVV10": 0.56, "optB88-vdW": 0.55, "RPBE": 0.55}}, "top_above_the_free_molecule_eV": {"covered": {"rev-vdW-DF2": -2.62, "r²SCAN+rVV10": -3.13, "optB88-vdW": -2.1, "RPBE": 0.73, "range": "3.86 eV, 180% of their mean size (1.03 eV without RPBE)", "signs": "differ, but only by RPBE's"}, "clean": {"rev-vdW-DF2": -6.42, "r²SCAN+rVV10": -7.16, "optB88-vdW": -5.83, "RPBE": -3.09}}, "rise_of_the_top_from_the_clean_face_eV": {"rev-vdW-DF2": 3.8, "r²SCAN+rVV10": 4.04, "optB88-vdW": 3.73, "RPBE": 3.82, "range": "0.31 eV, 8% of their mean size (0.31 eV without RPBE)", "signs": "agree"}, "entrance": "PET-MAD pressed the molecule through the layer onto the slab and lifted it off in several ways, and DFT relaxed only the highest point of the lowest one or two, with the height of its centre held and springs that keep its bonds from stretching far, which can raise it. A point whose layer then moved by over 0.8 Å is passed over, so the easiest way in may be lower. It lay 2.2 Å from the slab, and at -0.71 eV against the free molecule in rev-vdW-DF2. So no clear barrier over the gas was seen, but the potential may hide one further in.", "rates": {"about": "By transition-state theory, at kT/h over the highest in free energy of the top and the two sides, with no tunnelling, diffusion or count of equivalent paths. Where two fragments meet, a constant is per site, and is to be multiplied by both coverages. The adsorbate's atoms vibrate harmonically on a rigid slab, with imaginary modes and those under 50 cm⁻¹ raised to that, which understates the entropy of what is loosely bound. They leave out the layer's own vibrations and the entropy of its arrangements. The products apart have no energy here, so no rise to them is counted.", "°C": [200, 300, 400], "forward": {"rev-vdW-DF2_zero_point_change_to_the_top_eV": -0.13, "rev-vdW-DF2_prefactor_over_the_top_at_300_°C_per_s": "7.3e+12", "log10_rate_constant_per_s": {"rev-vdW-DF2": [8.2, 9.1, 9.7], "r²SCAN+rVV10": [7.7, 8.6, 9.3], "optB88-vdW": [7.7, 8.6, 9.3], "RPBE": [7.7, 8.7, 9.4], "range": [0.5, 0.5, 0.4], "range_without_RPBE": [0.5, 0.5, 0.4]}}, "from_the_gas": {"about": "Of an ideal gas that is trapped at every collision, and then either leaves or takes this step, on 15 sites a nm². It assumes a free way to where the path begins, which may be a ready hole in the layer, so the real chance may be orders of magnitude lower.", "collisions_per_site_and_s_at_10_Pa": [5000.0, 4600.0, 4200.0], "log10_chance_per_collision_if_the_way_in_is_free": {"rev-vdW-DF2": [0.0, 0.0, 0.0], "r²SCAN+rVV10": [0.0, 0.0, 0.0], "optB88-vdW": [0.0, 0.0, 0.0], "RPBE": [-10.8, -10.0, -9.3], "range": [10.8, 10.0, 9.3], "range_without_RPBE": [0.0, 0.0, 0.0]}}}, "in_rev-vdW-DF2": {"apart": {"Mo(CH2CHCHCH2)3*": "Mo to 4 Mo; C to 2 Mo (×2); H to 1 Mo (×3); C to 1 Mo (×5); C to 3 Mo (×3)", "H*": "H to 3 Mo"}, "along_the_path": {"before": {"eV_against_the_top_on_the_structures_mesh": -0.55, "parting_C7–H8_Å": 1.14, "bonded": "Mo to 4 Mo; C to 2 Mo (×2); H to 1 Mo (×3); C to 1 Mo (×5); C to 3 Mo (×3)"}, "top": {"eV_against_the_top_on_the_structures_mesh": 0.0, "parting_C7–H8_Å": 1.69, "bonded": "Mo to 4 Mo; C to 2 Mo (×2); H to 1 Mo (×3); C to 1 Mo (×5); C to 3 Mo (×3)"}, "after": {"eV_against_the_top_on_the_structures_mesh": -0.53, "parting_C7–H8_Å": 3.02, "bonded": "Mo to 4 Mo; C to 2 Mo (×2); H to 1 Mo (×2); C to 1 Mo (×5); C to 3 Mo (×3); H to 3 Mo"}}, "at_the_top": {"bonds_to_the_slab_Å": {"Mo1–Mo(s)": [2.46, 2.55, 2.89, 3.06], "C2–Mo(s)": [2.35, 2.38], "H3–Mo(s)": [2.12], "C5–Mo(s)": [2.25], "C7–Mo(s)": [2.19, 2.35, 2.53], "H8–Mo(s)": [1.75], "C9–Mo(s)": [2.42], "C12–Mo(s)": [2.34, 2.4, 2.42], "H13–Mo(s)": [2.07], "C15–Mo(s)": [2.47], "C22–Mo(s)": [2.47], "C25–Mo(s)": [2.49, 2.54], "C27–Mo(s)": [2.22], "C29–Mo(s)": [2.29, 2.51, 2.67]}, "own_bonds_Å": {"C2–C5": 1.45, "C5–C7": 1.43, "Mo1–C9": 2.27, "C7–C9": 1.49, "Mo1–C15": 2.4, "C12–C15": 1.5, "Mo1–C17": 2.22, "C15–C17": 1.44, "Mo1–C19": 2.34, "C17–C19": 1.41, "Mo1–C22": 2.33, "C22–C25": 1.48, "C25–C27": 1.43, "C27–C29": 1.45}, "bader_charge_e": -2.31, "bader_charges_e": {"Mo1": 0.77, "C2": -0.36, "C5": -0.13, "C7": -0.4, "C9": -0.36, "C12": -0.44, "C15": -0.21, "C17": -0.15, "C19": -0.21, "C22": -0.31, "C25": -0.2, "C27": -0.15, "C29": -0.36}, "work_function_eV": {"the_layer_alone": 4.84, "with_it": 3.85}, "wavenumbers_cm-1": "811i 90 115 148 159 170 181 187 192 218 246 253 257 261 273 300 326 337 341 349 357 360 368 398 453 456 482 487 536 569 572 606 624 643 664 675 676 699 779 792 819 823 849 875 911 929 949 968 976 983 1003 1005 1045 1075 1077 1084 1099 1110 1122 1132 1140 1202 1213 1218 1246 1291 1327 1342 1353 1354 1356 1365 1380 1387 1464 1700 2532 2612 2684 2780 2842 2858 2873 2907 2933 2966 2977 3008 3013 3022 3025 3057 3106", "to_the_nearest_spectators_Å": ["H8–H(l) 1.77", "H8–H(l) 1.96", "H21–H(l) 2.05"], "structure_Å": "Mo1 0.00 0.00 2.02; C2 -2.62 -5.45 1.89; H3 -1.81 -6.22 2.04; H4 -3.53 -5.81 2.39; C5 -2.24 -4.10 2.29; H6 -2.86 -3.61 3.04; C7 -1.14 -3.36 1.74; H8 0.30 -4.25 1.81; C9 -0.79 -2.09 2.44; H10 -1.59 -1.81 3.15; H11 0.14 -2.29 3.00; C12 2.58 2.19 1.78; H13 2.90 3.25 2.01; H14 3.39 1.56 2.21; C15 1.29 1.97 2.51; H16 0.72 2.90 2.66; C17 1.17 1.04 3.61; H18 0.50 1.32 4.43; C19 1.73 -0.25 3.58; H20 1.54 -0.92 4.42; H21 2.64 -0.47 3.01; C22 -1.84 1.33 2.57; H23 -1.24 2.10 3.08; H24 -2.04 0.46 3.23; C25 -3.09 1.94 2.10; H26 -3.09 3.04 2.16; C27 -4.39 1.35 2.30; H28 -4.48 0.43 2.87; C29 -5.58 2.09 1.90; H30 -5.55 3.19 2.12; H31 -6.53 1.68 2.28; Mo(s) -1.78 1.24 0.10; Mo(s) -0.89 -1.44 0.12; Mo(s) 1.03 1.25 0.17; Mo(s) 1.87 -1.29 -0.02; Mo(s) -1.76 -6.52 -0.06; Mo(s) -2.71 -3.95 0.09; Mo(s) 0.12 -4.01 0.08; Mo(s) 3.71 1.24 -0.04; Mo(s) 2.79 3.80 0.02; Mo(s) -4.47 1.21 0.09; Mo(s) -5.44 3.73 -0.01; Mo(s) -7.21 1.24 -0.04; H(l) -0.31 -5.67 0.95; H(l) 1.51 -2.92 1.02; H(l) 3.34 -0.45 1.08"}}, "notes": ["In RPBE the reactant lies above the free molecule at this structure, so barriers and rates from that state mean little there."], "doubts": ["Some of these results are doubtful; see the notes after them."], "notes_on_the_results": {"doubts": ["In rev-vdW-DF2 1 of 7 starts of Mo(CH2CHCHCH2)3* on the clean face didn't stay as they were. The lowest of those became Mo(CH2CHCHCH2)2(CH2CHCHCH)* + H*, 3.44 eV above the given state, which may be short-lived."]}, "run_times": ["a search for a fragment's layers with the learned potential PET-MAD (142 atoms): 2,122 s on 16 vCPUs (AMD EPYC).", "anneals by molecular dynamics, and relaxations with a learned potential, and not DFT (120 atoms): 104 s on one shared H100.", "relaxations with a learned potential, and not DFT (120 atoms): 1 s on one shared H100.", "rev-vdW-DF2 relaxation of a slab in our DFT code, 4 runs (120 atoms): 72 to 83 s each on 16 vCPUs (AMD EPYC).", "rev-vdW-DF2 single point on a slab in our DFT code, with a search for lower electronic states, 4 runs (120 to 151 atoms): 46 to 1,092 s each on 16 vCPUs (AMD EPYC, Intel Xeon).", "a search for a fragment's poses with the learned potential PET-MAD (131 atoms): 1,728 s on 16 vCPUs (Intel Xeon).", "a search for a step's saddles with the learned potential PET-MAD, 4 runs (131 to 151 atoms): 605 to 4,731 s each on 16 vCPUs (AMD EPYC, Intel Xeon).", "a search for a fragment's poses among spectators with the learned potential PET-MAD (151 atoms): 2,102 s on 16 vCPUs (Intel Xeon).", "rev-vdW-DF2 search for a saddle and its ends in our DFT code, with the learned potential PET-MAD choosing the steps, 2 runs (151 atoms): 1,532 to 1,811 s each on 16 vCPUs (AMD EPYC).", "r²SCAN+rVV10 single point on a slab in our DFT code, with a search for lower electronic states, 2 runs (120 to 151 atoms): 276 to 362 s each on 16 vCPUs (AMD EPYC).", "optB88-vdW single point on a slab in our DFT code, with a search for lower electronic states, 2 runs (120 to 151 atoms): 72 to 130 s each on 16 vCPUs (AMD EPYC).", "RPBE single point on a slab in our DFT code, with a search for lower electronic states, 2 runs (120 to 151 atoms): 81 to 104 s each on 16 vCPUs (AMD EPYC).", "rev-vdW-DF2 force constants of an adsorbate by finite differences in our DFT code, 6 runs (151 atoms): 1,050 to 4,434 s each on 16 vCPUs (AMD EPYC, Intel Xeon)."]}